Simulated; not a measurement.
{"formula": "AgTa2F11", "space_group": "Ibam", "property": "relaxed structure and formation energy", "method": {"name": "r²SCAN", "program": "dft", "known_error": "On oxides and halides in our tests, it missed measured formation enthalpies by 0.07 eV per atom and volumes by 1% on average. Its competing phases and elements may have used any of our builds. Put on one zero, their energies agreed within 0.13 meV per atom in nine of ten, but about one magnetic run in fifty ended in another state."}, "notes": ["A learned potential took the relaxation's first steps, and DFT finished it. No distortion of lower symmetry was looked for, except any that an order of spins or orbitals brings, so the crystal may be unstable against one.", "The values with spin–orbit coupling rest on a further run, with no atom moved. All the others leave it out.", "The hull is built from a list of measured and predicted phases of these elements, in the same method. Most of those were relaxed by a learned potential and then loosely by DFT, which in a few left the potential's cell as it was.", "In our tests the cohesive energies of 22 transition metals missed by 0.4 eV per atom on average, and a compound carries its elements' errors in proportion.", "A label such as F1 counts that element's sites, in the structure's order.", "The formation energy is relative to fcc Ag, bcc Ta and F₂ molecules.", "Our list of phases has no other structure of this formula, so none was compared.", "r²SCAN puts Cu's and Ag's filled d levels too high, so such a compound's gap is typically 1 to 2 eV too narrow, and can close.", "With spin–orbit coupling a gap in r²SCAN is usually too narrow, so it needn't be nearer the real one than the gap without."], "structure": {"cell": {"a": 7.798, "b": 10.058, "c": 10.881}, "sites": [["Ag", "4a", 0, 0, 0.25], ["Ta", "8j", 0.1197, 0.3159, 0], ["F", "4d", 0.5, 0, 0], ["F", "8j", 0.1314, 0.7117, 0], ["F", "16k", 0.1033, 0.1836, 0.1234], ["F", "16k", 0.2438, 0.4077, 0.1228]], "relaxed_in": "r²SCAN", "before_relaxation": {"source": "a calculated one from the Alexandria database", "space_group": "Ibam", "cell": {"a": 7.999, "b": 10.233, "c": 11.103}, "sites": [["Ag", "4a", 0, 0, 0.25], ["Ta", "8j", 0.1098, 0.3136, 0], ["F", "4d", 0.5, 0, 0], ["F", "8j", 0.1355, 0.7082, 0], ["F", "16k", 0.0955, 0.1785, 0.1196], ["F", "16k", 0.2323, 0.4008, 0.1234]]}}, "values": {"formation_energy_eV_per_atom": -3.147, "energy_above_hull_meV_per_atom": 35, "cohesive_energy_eV_per_atom": 5.18, "band_gap_eV": 3.24, "gap_is_direct": false, "least_direct_gap_eV": 3.28, "density_g_per_cm3": 5.28, "volume_Å3_per_atom": 15.24, "magnetic_order": "none", "formation_energy_with_spin_orbit_eV_per_atom": -3.143, "band_gap_with_spin_orbit_eV": 2.98, "least_direct_gap_with_spin_orbit_eV": 3.02, "dimensions_of_bonding": 3, "is_polar": false, "nearest_neighbours_Å": {"Ta–F": 1.89, "Ag–F": 2.44}, "neighbours": {"Ag": "8 F (4 at 2.44 and 4 at 2.60 Å) [AgF₈ square antiprism]", "Ta": "7 F at 1.89 to 2.21 Å", "F1": "2 Ta at 2.07 Å (180° apart)", "F2": "2 Ta at 1.98 and 2.21 Å (160° apart)", "F3": "1 Ta at 1.89 Å and 1 Ag at 2.44 Å (Ta–F–Ag 162°)", "F4": "1 Ta at 1.89 Å and 1 Ag at 2.60 Å (Ta–F–Ag 161°)"}, "lowest_mixture_of_other_formulas": [{"formula": "AgTaF6", "space_group": "P4_2/mcm", "share_of_atoms": 0.571, "formation_energy_eV_per_atom": -2.966, "structure_is_from": "the Materials Project"}, {"formula": "TaF5", "space_group": "C2/m", "share_of_atoms": 0.429, "formation_energy_eV_per_atom": -3.468, "structure_is_from": "the Materials Project"}], "energy_above_that_mixture_meV_per_atom": 35}, "notes_on_the_results": {"notes": ["Through its 8 F, Ag shares corners with 8 Ta. Through its 7 F, Ta shares corners with 4 Ag and 3 Ta.", "No moments survive from a start with parallel spins.", "The band gap is indirect, from the zone-boundary point k = (0, 0, 1) to Γ. The least direct gap lies at the zone-boundary point k = (0, 0, 1). Here k is in the reciprocal axes of the conventional cell."]}, "run_times": {"relaxation_and_ground_state": ["The learned potential PET-MAD, first guess at the structure, which DFT may not use (28 atoms): 11 s on 4 vCPUs (AMD EPYC).", "r²SCAN single point, 2 runs (28 atoms): 10 s (16 k-points) and 21 s (3×3×3 k-mesh, spin-polarised) on 4 vCPUs (AMD EPYC).", "r²SCAN single point (28 atoms, 96 k-points): 13 s on 16 vCPUs (AMD EPYC).", "r²SCAN relaxation (28 atoms, 3×3×3 k-mesh, 6 steps): 11 s on 16 vCPUs (AMD EPYC).", "r²SCAN single point with band energies, 2 runs (28 atoms, 3×3×3 k-mesh): 8 s (bands at 14 k-points) and 13 s (bands at 53 k-points) on 16 vCPUs (AMD EPYC).", "r²SCAN+SOC single point with band energies, 2 runs (28 atoms, 16 k-points): 18 s (bands at 10 k-points) and 19 s (with a search for the band edges over many further k-points) on 16 vCPUs (AMD EPYC).", "Together these used 25 vCPU-minutes."]}}